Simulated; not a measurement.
{"formula": "Rb2H4TeO6", "space_group": "C2/c", "property": "electric field gradients and quadrupole couplings", "method": {"name": "r²SCAN+rVV10", "program": "dft", "known_error": "In our tests on 74 crystals, 83 quadrupole couplings of various elements lay typically 10% from the measured ones, and within 25% four times in five, though small ones can be far off."}, "notes": ["The gradients are for atoms at rest. Vzz is the tensor's principal value of largest size. A coupling is the size of eQVzz/h, for the isotope's tabulated quadrupole moment Q (Stone, IAEA, INDC(NDS)-0833, 2021). A site's number counts its element's sites in the structure's order.", "Spin–orbit coupling is left out, which can move the gradients at and beside Te. In our tests it moved some heavy elements' by next to nothing, and Bi's in Bi₂Se₃ by over half.", "Our tests had no ²H. Where water or a CH₃, NH₃ or NH₄ group turns, a measured coupling is an average, and can be far smaller.", "The remaining notes are on the crystal's structure and ground state.", "The gap in r²SCAN+rVV10 is typically 20 to 30% too narrow, by our tests."], "values": {"sites": {"Rb1": {"Vzz_1e21_V_per_m2": 6.63, "asymmetry": 0.44, "Vzz_axis": "along c", "isotope": "87Rb", "quadrupole_coupling_size_MHz": 21.4, "highest_NQR_line_MHz": 11.0}, "Rb2": {"Vzz_1e21_V_per_m2": 6.59, "asymmetry": 0.04, "Vzz_axis": "at 68° to its shortest bond (to O)", "isotope": "87Rb", "quadrupole_coupling_size_MHz": 21.3, "highest_NQR_line_MHz": 10.6}, "H1": {"Vzz_1e21_V_per_m2": 2.83, "asymmetry": 0.16, "isotope": "2H", "quadrupole_coupling_size_MHz": 0.195, "highest_NQR_line_MHz": 0.154}, "H2": {"Vzz_1e21_V_per_m2": 2.7, "asymmetry": 0.16, "isotope": "2H", "quadrupole_coupling_size_MHz": 0.186, "highest_NQR_line_MHz": 0.147}, "Te": {"Vzz_1e21_V_per_m2": 11.0, "asymmetry": 0.75}, "O1": {"Vzz_1e21_V_per_m2": -12.2, "asymmetry": 0.73, "isotope": "17O", "quadrupole_coupling_size_MHz": 7.58, "highest_NQR_line_MHz": 2.09}, "O2": {"Vzz_1e21_V_per_m2": 12.5, "asymmetry": 0.06, "isotope": "17O", "quadrupole_coupling_size_MHz": 7.76, "highest_NQR_line_MHz": 2.33}, "O3": {"Vzz_1e21_V_per_m2": -11.8, "asymmetry": 0.75, "isotope": "17O", "quadrupole_coupling_size_MHz": 7.33, "highest_NQR_line_MHz": 2.02}}}, "structure": {"cell": {"a": 6.844, "b": 11.719, "c": 9.011, "beta": 96.8}, "sites": [["Rb", "4e", 0, 0.1361, 0.25], ["Rb", "4e", 0, 0.8037, 0.25], ["H", "8f", 0.0434, 0.3722, 0.0261], ["H", "8f", 0.2136, 0.4549, 0.4823], ["Te", "4e", 0, 0.4795, 0.25], ["O", "8f", 0.0991, 0.3543, 0.1308], ["O", "8f", 0.1054, 0.4122, 0.6291], ["O", "8f", 0.2476, 0.0316, 0.6199]], "relaxed_in": "r²SCAN+rVV10", "starting_structure": "a guess, made by putting other elements into another crystal's structure, and relaxing or resizing it with learned potentials"}, "ground_state": {"method": "r²SCAN+rVV10", "program": "dft", "energy_above_hull_meV_per_atom": 0, "magnetic_order": "none"}, "run_times": {"this_property": ["r²SCAN+rVV10 single point with electric field gradients (26 atoms, 120 k-points): 8 s on 16 vCPUs (AMD EPYC)."]}}